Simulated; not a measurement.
{"formula": "Cu3Al", "space_group": "R-3m", "property": "electric field gradients and quadrupole couplings", "method": {"name": "r²SCAN", "program": "dft", "known_error": "In our tests on 74 crystals, 83 quadrupole couplings of various elements lay typically 10% from the measured ones, and within 25% four times in five, though small ones can be far off."}, "notes": ["The gradients are for atoms at rest. Vzz is the tensor's principal value of largest size. A coupling is the size of eQVzz/h, for the isotope's tabulated quadrupole moment Q (Stone, IAEA, INDC(NDS)-0833, 2021)."], "caution": "Some of these results are doubtful; see the notes after them.", "structure": {"cell": {"a": 8.124, "c": 2.564}, "sites": [["Cu", "9d", 0.5, 0, 0.5], ["Al", "3b", 0, 0, 0.5]], "relaxed_in": "r²SCAN", "starting_structure": "a calculated one from the Alexandria database"}, "values": {"sites": {"Cu": {"Vzz_1e21_V_per_m2": 3.0, "asymmetry": 0.53, "Vzz_axis": "towards a neighbouring Al", "isotope": "63Cu", "quadrupole_coupling_size_MHz": 16.0, "highest_NQR_line_MHz": 8.35}, "Al": {"Vzz_1e21_V_per_m2": 0.26, "asymmetry": 0.0, "isotope": "27Al", "quadrupole_coupling_size_MHz": 0.927, "highest_NQR_line_MHz": 0.278}}}, "ground_state": {"method": "r²SCAN", "program": "dft", "energy_above_hull_meV_per_atom": 91, "magnetic_order": "none"}, "notes_on_the_results": {"notes": ["By Löwdin's projections, Cu's d orbitals hold 9.77 electrons, and dxy + dx²−y² − (dxz + dyz)/2 − dz² is +0.04, with z along the axis of Vzz. These counts move charge from anions to cations, so they compare only between sites with like neighbours, and to about 0.03 electron. A positive imbalance makes Vzz more positive, but uneven p orbitals, which aren't counted, often outweigh it.", "At Al, a coarser mesh of k-points may change the gradient by up to a quarter, or by 0.04 × 10²¹ V/m² where it is small.", "The remaining notes are on the crystal's structure and ground state.", "The crystal lies 91 meV per atom above another structure of this formula, one from the Materials Project in space group Pmmn."]}, "run_times": {"this_property": ["r²SCAN single point with electric field gradients (4 atoms, 24,334 k-points): 18 s on 16 vCPUs (AMD EPYC).", "r²SCAN single point with electric field gradients (4 atoms, 8,000 k-points): 28 s on 4 vCPUs (AMD EPYC).", "r²SCAN single point (4 atoms, 4,394 k-points): 21 s on 4 vCPUs (AMD EPYC).", "Together these used 8.1 vCPU-minutes."]}}